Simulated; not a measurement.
{"formula": "LaNiGa", "space_group": "P2_1/c", "property": "Bader charges", "method": {"name": "r²SCAN, with Bader's analysis of the density", "program": "our DFT code", "known_error": "In our tests on over 100 crystals, our DFT code's and VASP's mean charges of an element differed by 0.01 e in the median, and by about 0.3 e at most, in perchlorates, where our DFT code's match a calculation with all the electrons."}, "notes": ["A Bader charge is not an oxidation state: in a salt it's usually smaller, and in an alloy it also counts how the atoms share the space.", "Our own script averages the atoms' charges, and gives any maximum of the density on a bond between two like atoms of a non-metal or metalloid to those atoms.", "Electrons between the atoms, as in an electride, count as an atom's unless the density has a maximum there."], "caution": "The crystal's structure or ground state is in some doubt; see the notes after the results.", "structure": {"cell": {"a": 5.987, "b": 6.379, "c": 7.963, "beta": 124.98}, "sites": [["La", "4e", 0.2043, 0.1395, 0.4104], ["Ni", "4e", 0.3672, 0.6087, 0.3338], ["Ga", "4e", 0.2749, 0.6334, 0.5879]], "relaxed_in": "r²SCAN", "starting_structure": "a calculated one from the Materials Project"}, "values": {"mean_charges_e": {"La": 1.32, "Ni": -0.83, "Ga": -0.49}, "mean_basin_volumes_Å3": {"La": 23.3, "Ni": 17.8, "Ga": 21.1}}, "ground_state": {"method": "r²SCAN", "program": "our DFT code", "energy_above_hull_meV_per_atom": 0, "magnetic_order": "none"}, "notes_on_the_results": {"notes": ["The remaining notes are on the crystal's structure and ground state.", "Learned potentials relaxed some other structures of this formula and put them higher, and DFT didn't calculate them, so one may still be lower."]}, "run_times": {"this_property": ["Our DFT code, r²SCAN single point with Bader charges (12 atoms, 360 k-points): 24 s on 16 vCPUs (AMD EPYC)."]}}